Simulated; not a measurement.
{"formula": "Hf2Al3C4", "space_group": "P6_3/mmc", "property": "phonon spectrum", "method": {"name": "harmonic phonons by finite displacements in r²SCAN", "program": "Our DFT code for the forces and phonopy 4.13 for the interpolation, with our own scripts for the force constants and sums", "known_error": "In our tests of r²SCAN, 11 of 136 crystals with a measured structure had an imaginary mode, and in 7 crystals whose lowest mode was at 20i to 73i cm⁻¹, VASP's lay within 9 cm⁻¹ of it."}, "notes": ["The force constants are from frozen waves at 8 distinct wavevectors, on a superlattice that is at least 13 Å across. The softest waves were calculated again with more k-points.", "The electrons are smeared by 0.15 eV, which weakens any anomaly that comes from the Fermi surface.", "The zone's boundary is listed only where a wave doubles the cell.", "In a metal an imaginary mode can depend on the functional: in our test on a compound without moments, one of about 70i cm⁻¹ in r²SCAN was a real 75 in PBEsol.", "The k-points can move a metal's low modes far: in our tests a denser mesh raised one by half in one metal, and made a large imaginary one real in another.", "The dispersion's lines are in the reciprocal axes of the conventional cell, and run from Γ up to the wave that doubles the primitive cell. A point with * is interpolated, which is least sure for the lowest branches, and can make a real mode imaginary. A mode with * that lies below the lowest calculated one may be the interpolation's own error.", "A negative frequency is an imaginary one.", "Wavevectors q are in the reciprocal axes of the conventional cell.", "The values leave out spin–orbit coupling."], "caution": "Some of these results are doubtful; see the notes after them.", "structure": {"cell": {"a": 3.324, "c": 22.055}, "sites": [["Hf", "4f", "1/3", "2/3", 0.5578], ["Al", "2c", "1/3", "2/3", 0.25], ["Al", "4e", 0, 0, 0.1588], ["C", "2a", 0, 0, 0], ["C", "2b", 0, 0, 0.25], ["C", "4f", "1/3", "2/3", 0.1273]], "relaxed_in": "r²SCAN", "starting_structure": "a calculated one from the Materials Project"}, "values": {"has_imaginary_modes": true, "most_imaginary_frequency_cm-1": -53, "most_imaginary_at": "q = (1/4, 1/4, 0)", "highest_frequency_cm-1": 864, "optical_frequencies_at_gamma_cm-1": [56, 56, 79, 98, 98, 116, 116, 116, 151, 151, 152, 152, 154, 195, 212, 245, 245, 249, 249, 285, 285, 286, 287, 287, 300, 390, 402, 515, 532, 555, 555, 555, 555, 580, 597, 599, 599, 599, 599, 607, 607, 608, 608, 643, 646, 761, 766, 815, 815, 815, 815], "frequencies_at_zone_boundary_cm-1": {"M": [-44, -28, 124, 125, 132, 144, 145, 146, 152, 154, 168, 171, 192, 192, 225, 225, 312, 313, 340, 340, 356, 356, 374, 376, 404, 405, 469, 469, 475, 478, 494, 495, 552, 554, 564, 564, 572, 572, 608, 608, 609, 610, 610, 616, 658, 672, 691, 701, 715, 717, 814, 814, 815, 815], "L": [-37, -37, 124, 124, 137, 137, 145, 145, 154, 154, 170, 170, 192, 192, 225, 225, 312, 312, 340, 340, 356, 356, 375, 375, 404, 404, 469, 469, 476, 476, 495, 495, 553, 553, 564, 564, 572, 572, 608, 608, 610, 610, 612, 612, 664, 664, 697, 697, 716, 716, 814, 814, 815, 815], "A": [36, 36, 36, 36, 50, 50, 108, 108, 108, 108, 137, 137, 151, 151, 151, 151, 205, 205, 247, 247, 247, 247, 286, 286, 286, 286, 293, 293, 397, 397, 523, 523, 555, 555, 555, 555, 589, 589, 599, 599, 599, 599, 608, 608, 608, 608, 645, 645, 763, 763, 815, 815, 815, 815]}, "dispersion_cm-1": {"(ζ, 0, 0)": {"ζ = 0": [0, 0, 0, 56, 56, 79, 98, 98, 116, 116, 116, 151, 151, 151, 151, 154, 195, 212, 245, 245, 249, 249, 285, 285, 286, 287, 287, 300, 390, 402, 515, 532, 555, 555, 555, 555, 580, 597, 599, 599, 599, 599, 607, 607, 608, 608, 643, 646, 761, 766, 815, 815, 815, 815], "ζ = 1/4": [43, 66, 97, 100, 104, 115, 124, 125, 128, 130, 153, 157, 176, 176, 195, 199, 285, 287, 304, 304, 309, 310, 327, 327, 367, 368, 376, 377, 422, 424, 505, 508, 528, 533, 557, 557, 562, 566, 575, 582, 604, 604, 610, 611, 642, 650, 665, 671, 742, 743, 814, 814, 864, 864], "ζ = 11/24*": [-44, -25, 123, 124, 131, 143, 144, 145, 152, 154, 168, 170, 191, 191, 225, 225, 312, 312, 338, 339, 355, 355, 373, 375, 403, 403, 466, 466, 474, 477, 494, 496, 551, 555, 560, 563, 571, 571, 607, 609, 609, 610, 610, 614, 657, 671, 690, 699, 717, 718, 814, 814, 819, 819], "ζ = 1/2": [-44, -28, 124, 125, 132, 144, 145, 146, 152, 154, 168, 171, 192, 192, 225, 225, 312, 313, 340, 340, 356, 356, 374, 376, 404, 405, 469, 469, 475, 478, 494, 495, 552, 554, 564, 564, 572, 572, 608, 608, 609, 610, 610, 616, 658, 672, 691, 701, 715, 717, 814, 814, 815, 815]}, "(ζ, ζ, 0)": {"ζ = 0": [0, 0, 0, 56, 56, 79, 98, 98, 116, 116, 116, 151, 151, 151, 151, 154, 195, 212, 245, 245, 249, 249, 285, 285, 286, 287, 287, 300, 390, 402, 515, 532, 555, 555, 555, 555, 580, 597, 599, 599, 599, 599, 607, 607, 608, 608, 643, 646, 761, 766, 815, 815, 815, 815], "ζ = 1/3*": [-61, -61, 135, 135, 135, 135, 143, 144, 162, 162, 162, 162, 164, 165, 309, 309, 349, 350, 358, 358, 369, 369, 389, 390, 430, 430, 450, 450, 481, 481, 489, 489, 531, 532, 555, 556, 583, 583, 583, 583, 617, 620, 649, 652, 667, 667, 671, 671, 704, 706, 766, 766, 856, 856], "ζ = 1/2": [-44, -28, 124, 125, 132, 144, 145, 146, 152, 154, 168, 171, 192, 192, 225, 225, 312, 313, 340, 340, 356, 356, 374, 376, 404, 405, 469, 469, 475, 478, 494, 495, 552, 554, 564, 564, 572, 572, 608, 608, 609, 610, 610, 616, 658, 672, 691, 701, 715, 717, 814, 814, 815, 815]}, "(0, 0, ζ)": {"ζ = 0": [0, 0, 0, 56, 56, 79, 98, 98, 116, 116, 116, 151, 151, 151, 151, 154, 195, 212, 245, 245, 249, 249, 285, 285, 286, 287, 287, 300, 390, 402, 515, 532, 555, 555, 555, 555, 580, 597, 599, 599, 599, 599, 607, 607, 608, 608, 643, 646, 761, 766, 815, 815, 815, 815], "ζ = 1/4*": [18, 18, 26, 50, 50, 70, 101, 101, 114, 114, 123, 148, 151, 151, 151, 151, 199, 210, 246, 246, 248, 248, 286, 286, 287, 287, 288, 298, 392, 401, 517, 529, 555, 555, 555, 555, 583, 595, 599, 599, 599, 599, 608, 608, 608, 608, 643, 646, 762, 765, 815, 815, 815, 815], "ζ = 1/2": [36, 36, 36, 36, 50, 50, 108, 108, 108, 108, 137, 137, 151, 151, 151, 151, 205, 205, 247, 247, 247, 247, 286, 286, 286, 286, 293, 293, 397, 397, 523, 523, 555, 555, 555, 555, 589, 589, 599, 599, 599, 599, 608, 608, 608, 608, 645, 645, 763, 763, 815, 815, 815, 815]}}, "density_of_states": {"bin_width_cm-1": 50, "percent_of_modes": [1, 2, 12, 10, 2, 4, 8, 8, 4, 6, 5, 11, 10, 6, 3, 2, 4, 2], "percent_imaginary": 2.2}, "mean_frequency_cm-1": null, "zero_point_energy_meV_per_atom": null, "vibrational_entropy_J_per_K_mol_atoms": null, "isochoric_heat_capacity_J_per_K_mol_atoms": null}, "ground_state": {"method": "r²SCAN", "program": "our DFT code", "energy_above_hull_meV_per_atom": 0, "magnetic_order": "none"}, "notes_on_the_results": {"notes": ["There are imaginary modes at 4 of the 8 wavevectors that were calculated. The lowest calculated mode is 53i cm⁻¹ at q = (1/4, 1/4, 0). It has 87% of its kinetic energy on Al, and moves the atoms mostly along c. Al moves furthest. So the crystal, as calculated, would distort at 0 K, unless zero-point motion prevents it. Heat can make such a structure stable, which harmonic phonons can't show.", "The sums over the modes don't count as values, since they need every mode to be real. With every imaginary mode, which is 2.2% of all, taken as a real one of the same size, the sums over the zone give a mean frequency of 421 cm⁻¹, a zero-point energy of 78.3 meV per atom, and at 298 K an entropy of 17.2 and a heat capacity of 17.4 J/(K·mol of atoms). The lowest gap in the spectrum runs from 482 to 489 cm⁻¹."]}, "run_times": {"this_property": ["Our DFT code, r²SCAN single point, 2 runs (18 atoms): 69 s (1,728 k-points) and 86 s (1,024 k-points) on 4 vCPUs (Intel Xeon).", "Our DFT code, r²SCAN single point, 17 runs: from 59 s (18 atoms, 1,024 k-points) to 8.5 min (36 atoms, 512 k-points) on 16 vCPUs, summing to 44 min.", "Our DFT code, r²SCAN single point, 67 runs: from 2.5 min (36 atoms, 512 k-points) to 11 min (72 atoms, 432 k-points) on 16 vCPUs, summing to 6.8 h.", "phonopy, phonon spectrum and thermal properties from given force constants (18 atoms): 3 s on 4 vCPUs (Intel Xeon).", "phonopy, phonon density of states from given force constants (18 atoms): 2 s on 4 vCPUs (AMD EPYC).", "phonopy, phonon dispersion from given force constants (18 atoms): 1 s on 4 vCPUs (Intel Xeon).", "Together these used 121 vCPU-hours."]}}